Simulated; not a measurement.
{"material": "amorphous Sc₀.₅Tb₀.₅O₁.₀₉N₀.₂₇ on InP", "family": "amorphous insulators on silicon, germanium and other cubic channels", "design": {"channel": "InP", "host": "Tb", "guest": "Sc", "share": 0.5, "nitrogen": 0.2}, "what": "one periodic stack of amorphous Sc₀.₅Tb₀.₅O₁.₀₉N₀.₂₇ and InP(001), with two interfaces", "formula": "In48Sc30Tb30N18O75P40", "method": "A stack is periodic, with two abrupt interfaces on InP(001), and has no native oxide, interlayer, hydrogen or fixed charge. Both of the channel's faces end in In. The insulator has just enough extra anions to take the electrons of the faces' cut bonds. The insulator was melted and quenched between the faces by the learned potential PET-MAD, with every mass set to 25 u, under restraints that keep the channel whole, its back bonds free of anions, the anions apart and the film unpolarised. Then r²SCAN relaxed it for up to about eight steps at one k-point, with the channel's inner planes held, and lined up the two sides by the potentials at their atoms. The insulator's edges are medians over 6 cells of the glass alone, which PET-MAD quenched and r²SCAN relaxed. They are from PBE0 with 1/ε∞ of exact exchange, in one snapshot of PET-MAD's zero-point and 300 K vibrations. The channel's edges are HSE06's at r²SCAN's lattice, with the valence edge raised as spin–orbit coupling raises r²SCAN's. The code is our DFT code, but for the channel's lattice and spin–orbit shift and the glass's ε∞, which are VASP's.", "check_against_measurements": {"summary": "This method failed its check, against internal photoemission from one group on 12 channels and photoemission from seven groups on silicon. Between channels, a change in the insulator's conduction edge over the channel's valence edge was 0.68 eV off (root mean square), where 0.5 was allowed and predicting no change gives 0.70. A change of insulator was 0.69 eV off for electrons, against 0.64, and 0.87 for holes, against 0.92. Without silica, both were about twice as far off as predicting no change. Against internal photoemission, the conduction edges of insulators other than silica lay 0.5 eV too low on silicon, on average, and 0.5 eV too high on germanium. Barriers for holes were 0.7 eV too high on average, and Al₂O₃'s and HfO₂'s on silicon 0.9 to 2.3 eV too high. Nine of the alloy channels weren't compared, SiGe among them. The channel's gap, which the barrier for electrons subtracts, is unchecked, as are the density, the permittivity and the bonds.", "properties": {}}, "known_limit": "Where our DFT code holds a lanthanide's 4f shell in the core, it uses pslibrary's PAW files with an added f projector. That projector was set by agreement with VASP, so a repeat in VASP isn't wholly independent.", "caveats": ["The potential feels no long-range field, and it sets where the ions near the interface end up, and so the interface's dipole. Melting eight pairs again in r²SCAN moved their mean barriers by up to 0.7 eV, and the standard errors leave that out.", "A stack has a gap if r²SCAN gives it over 0.3 eV at its one k-point. The others are averaged in, and the mean is unsound if they are the majority.", "The learned potential treated Tb as Y. DFT has Tb with its 4f shell in the core, so the edges leave out any 4f levels.", "By our own rule, a cell is partly crystallised if its cations' strongest Bragg peak is over half a perfect crystal's. Glassy ones have 0.15 to 0.4 of it, and some lie between.", "The hybrid's gaps of these glasses can miss those of real films by about 2 eV either way. Silica's is 9.9 eV against a measured 8.9 (Afanas'ev and Stesmans, 2000)."], "this_stack": {"electron_barrier_ev": 2.277, "hole_barrier_ev": 0.466, "r2scan_gap_at_one_k_point_ev": 1.558}, "mean_of_all_stacks": {"electron_barrier_ev": 1.985, "hole_barrier_ev": 0.758, "percent_with_a_gap": 90.0}, "partly_crystallised": false, "strongest_bragg_peak_of_the_cations": 0.184, "mean_atom_of_the_channel_faces": {"bonds_to_insulator_anions": 2.0, "bonds_to_insulator_cations": 0.062, "bonds_along_the_face": 0.0, "share_with_under_four_bonds": 0.125}, "largest_force_left_ev_angstrom": 0.055, "quench_ps": 13.8, "structure_from_learned_potential": {"lattice_angstrom": [[11.81, 0.0, 0.0], [0.0, 11.81, 0.0], [0.0, 0.0, 32.773]], "sites_fractional": [["In", 0.9738, 0.0, 0.4612], ["In", 0.2818, 0.2702, 0.4466], ["In", 0.9887, 0.4912, 0.4563], ["In", 0.2623, 0.7815, 0.4334], ["In", 0.5073, 0.0117, 0.44], ["In", 0.7262, 0.2432, 0.4541], ["In", 0.5519, 0.5664, 0.4578], ["In", 0.7766, 0.7433, 0.4593], ["P", 0.1207, 0.3735, 0.4096], ["P", 0.3797, 0.1364, 0.3987], ["P", 0.1073, 0.8981, 0.4049], ["P", 0.3873, 0.6266, 0.4039], ["P", 0.6195, 0.3902, 0.4109], ["P", 0.8679, 0.1275, 0.4098], ["P", 0.6366, 0.8645, 0.4086], ["P", 0.8827, 0.6232, 0.4062], ["In", 0.9972, 0.2476, 0.3624], ["In", 0.2483, 0.0044, 0.3589], ["In", 0.0007, 0.752, 0.3606], ["In", 0.25, 0.5002, 0.3615], ["In", 0.511, 0.2644, 0.359], ["In", 0.7514, 0.9984, 0.3619], ["In", 0.508, 0.7551, 0.3591], ["In", 0.7519, 0.5015, 0.3618], ["P", 0.125, 0.125, 0.3153], ["P", 0.375, 0.375, 0.3153], ["P", 0.125, 0.625, 0.3153], ["P", 0.375, 0.875, 0.3153], ["P", 0.625, 0.125, 0.3153], ["P", 0.875, 0.375, 0.3153], ["P", 0.625, 0.625, 0.3153], ["P", 0.875, 0.875, 0.3153], ["In", 0.0, 0.0, 0.2703], ["In", 0.25, 0.25, 0.2703], ["In", 0.0, 0.5, 0.2703], ["In", 0.25, 0.75, 0.2703], ["In", 0.5, 0.0, 0.2703], ["In", 0.75, 0.25, 0.2703], ["In", 0.5, 0.5, 0.2703], ["In", 0.75, 0.75, 0.2703], ["P", 0.125, 0.375, 0.2252], ["P", 0.375, 0.125, 0.2252], ["P", 0.125, 0.875, 0.2252], ["P", 0.375, 0.625, 0.2252], ["P", 0.625, 0.375, 0.2252], ["P", 0.875, 0.125, 0.2252], ["P", 0.625, 0.875, 0.2252], ["P", 0.875, 0.625, 0.2252], ["In", 0.0, 0.25, 0.1802], ["In", 0.25, 0.0, 0.1802], ["In", 0.0, 0.75, 0.1802], ["In", 0.25, 0.5, 0.1802], ["In", 0.5, 0.25, 0.1802], ["In", 0.75, 0.0, 0.1802], ["In", 0.5, 0.75, 0.1802], ["In", 0.75, 0.5, 0.1802], ["P", 0.125, 0.125, 0.1351], ["P", 0.375, 0.375, 0.1351], ["P", 0.125, 0.625, 0.1351], ["P", 0.375, 0.875, 0.1351], ["P", 0.625, 0.125, 0.1351], ["P", 0.875, 0.375, 0.1351], ["P", 0.625, 0.625, 0.1351], ["P", 0.875, 0.875, 0.1351], ["In", 0.0056, 0.0006, 0.0886], ["In", 0.2465, 0.255, 0.0898], ["In", 0.0011, 0.4928, 0.0883], ["In", 0.2508, 0.7525, 0.091], ["In", 0.5013, 0.0015, 0.0909], ["In", 0.7552, 0.2482, 0.0865], ["In", 0.5026, 0.4949, 0.0895], ["In", 0.753, 0.7476, 0.0908], ["P", 0.1312, 0.3729, 0.0383], ["P", 0.3672, 0.1182, 0.0453], ["P", 0.1381, 0.8773, 0.0429], ["P", 0.3887, 0.6398, 0.0469], ["P", 0.613, 0.3587, 0.0395], ["P", 0.902, 0.1393, 0.0392], ["P", 0.6411, 0.8917, 0.0453], ["P", 0.8661, 0.6123, 0.044], ["In", 0.0708, 0.2217, 0.981], ["In", 0.259, 0.0066, 0.9899], ["In", 0.0005, 0.7456, 0.0065], ["In", 0.2391, 0.5378, 0.0055], ["In", 0.4666, 0.2247, 0.9901], ["In", 0.8109, 0.9744, 0.0054], ["In", 0.5242, 0.763, 0.0021], ["In", 0.6941, 0.5278, 0.0029], ["O", 0.9608, 0.1824, 0.595], ["O", 0.8757, 0.9527, 0.614], ["O", 0.4694, 0.4868, 0.8828], ["N", 0.6302, 0.6515, 0.9646], ["Tb", 0.7559, 0.1869, 0.5918], ["Tb", 0.2871, 0.3348, 0.5453], ["O", 0.5657, 0.9378, 0.659], ["O", 0.9556, 0.3773, 0.7567], ["N", 0.1123, 0.9518, 0.6013], ["N", 0.8767, 0.8675, 0.4921], ["Tb", 0.8115, 0.3257, 0.7118], ["O", 0.6564, 0.6669, 0.782], ["O", 0.6523, 0.8103, 0.5949], ["N", 0.692, 0.6101, 0.4952], ["N", 0.135, 0.0714, 0.9508], ["N", 0.1937, 0.1668, 0.7686], ["N", 0.1625, 0.6153, 0.7238], ["Tb", 0.6181, 0.0913, 0.6968], ["Tb", 0.9694, 0.2454, 0.5233], ["Sc", 0.9845, 0.0268, 0.5691], ["N", 0.0704, 0.077, 0.51], ["Sc", 0.4162, 0.8246, 0.5147], ["O", 0.6004, 0.1044, 0.8759], ["O", 0.0964, 0.8004, 0.9006], ["O", 0.6318, 0.4021, 0.8259], ["O", 0.4634, 0.4032, 0.7146], ["Tb", 0.3102, 0.4835, 0.7443], ["Sc", 0.7514, 0.5967, 0.7328], ["Sc", 0.0858, 0.5447, 0.5677], ["Sc", 0.1872, 0.0, 0.6566], ["O", 0.219, 0.8469, 0.5239], ["N", 0.1769, 0.4239, 0.7908], ["Tb", 0.7851, 0.4672, 0.8545], ["O", 0.8368, 0.1089, 0.5363], ["O", 0.3465, 0.6328, 0.7924], ["Sc", 0.3507, 0.1043, 0.741], ["Sc", 0.0423, 0.5412, 0.7649], ["Sc", 0.5875, 0.4051, 0.5782], ["O", 0.4212, 0.7692, 0.714], ["Tb", 0.5557, 0.2951, 0.8817], ["Sc", 0.3421, 0.4056, 0.915], ["O", 0.6763, 0.4487, 0.7386], ["O", 0.0357, 0.9289, 0.6836], ["O", 0.4096, 0.4076, 0.7959], ["O", 0.8682, 0.1428, 0.8374], ["O", 0.0937, 0.3569, 0.5523], ["N", 0.89, 0.8496, 0.9699], ["O", 0.8896, 0.8846, 0.8705], ["O", 0.4506, 0.8309, 0.949], ["N", 0.8924, 0.7278, 0.6594], ["O", 0.3209, 0.414, 0.4803], ["Sc", 0.3721, 0.8028, 0.8387], ["Tb", 0.7131, 0.9808, 0.5174], ["O", 0.2639, 0.5341, 0.554], ["O", 0.9435, 0.3667, 0.8569], ["Sc", 0.7672, 0.0125, 0.8718], ["O", 0.5816, 0.8476, 0.5207], ["O", 0.4774, 0.3045, 0.5501], ["Tb", 0.0398, 0.7538, 0.5098], ["Tb", 0.0991, 0.2824, 0.7218], ["O", 0.7774, 0.4896, 0.6729], ["Tb", 0.7659, 0.7526, 0.9277], ["O", 0.9024, 0.6423, 0.7532], ["O", 0.3794, 0.5243, 0.6495], ["O", 0.9595, 0.2868, 0.6746], ["O", 0.499, 0.9924, 0.7396], ["Tb", 0.9951, 0.9479, 0.9243], ["Sc", 0.2958, 0.2791, 0.8137], ["O", 0.3985, 0.0853, 0.9472], ["Tb", 0.8146, 0.0511, 0.7711], ["O", 0.1274, 0.151, 0.6699], ["N", 0.3611, 0.2685, 0.8726], ["Tb", 0.4665, 0.6471, 0.9186], ["O", 0.0551, 0.7287, 0.5739], ["O", 0.2303, 0.6881, 0.6243], ["N", 0.2563, 0.9591, 0.7178], ["O", 0.5348, 0.5663, 0.5812], ["O", 0.133, 0.2214, 0.8607], ["Tb", 0.5058, 0.928, 0.5948], ["O", 0.3212, 0.5579, 0.9491], ["Tb", 0.7302, 0.8304, 0.6536], ["Sc", 0.2915, 0.5714, 0.4938], ["Sc", 0.2309, 0.8283, 0.5872], ["O", 0.0004, 0.9089, 0.7765], ["O", 0.7699, 0.6435, 0.8737], ["Sc", 0.1079, 0.0201, 0.7478], ["O", 0.3587, 0.9168, 0.4639], ["O", 0.6619, 0.8834, 0.9002], ["O", 0.1672, 0.6639, 0.4702], ["Sc", 0.8107, 0.5017, 0.5273], ["Tb", 0.5732, 0.5075, 0.6756], ["O", 0.967, 0.1299, 0.7401], ["N", 0.6996, 0.1908, 0.7473], ["Tb", 0.564, 0.3198, 0.7668], ["O", 0.851, 0.0788, 0.921], ["Tb", 0.3815, 0.3187, 0.6584], ["N", 0.6085, 0.1156, 0.4811], ["O", 0.3031, 0.6865, 0.8774], ["O", 0.975, 0.3012, 0.9363], ["O", 0.7779, 0.5923, 0.5784], ["Tb", 0.2628, 0.7676, 0.7482], ["O", 0.7035, 0.9588, 0.8151], ["O", 0.5056, 0.8464, 0.8019], ["O", 0.4362, 0.1789, 0.789], ["O", 0.3952, 0.0014, 0.5423], ["O", 0.4812, 0.3358, 0.9449], ["Tb", 0.0092, 0.2472, 0.8095], ["Sc", 0.2616, 0.1637, 0.9047], ["Sc", 0.9955, 0.8297, 0.6253], ["O", 0.0756, 0.6366, 0.8169], ["O", 0.5237, 0.7038, 0.8602], ["Tb", 0.5252, 0.0291, 0.8152], ["Sc", 0.1809, 0.6588, 0.9184], ["Sc", 0.4899, 0.1458, 0.5286], ["O", 0.7458, 0.3538, 0.561], ["O", 0.8617, 0.3544, 0.4825], ["Sc", 0.6368, 0.6866, 0.5559], ["N", 0.9739, 0.5649, 0.5149], ["O", 0.2181, 0.3907, 0.6885], ["Sc", 0.2432, 0.0164, 0.5099], ["Sc", 0.087, 0.3577, 0.8947], ["O", 0.5641, 0.3581, 0.6343], ["O", 0.2258, 0.8427, 0.8088], ["O", 0.4023, 0.7726, 0.5744], ["O", 0.7594, 0.1638, 0.658], ["O", 0.6111, 0.0776, 0.5693], ["Tb", 0.0848, 0.3084, 0.6229], ["Tb", 0.6752, 0.7782, 0.8357], ["O", 0.116, 0.6406, 0.9762], ["N", 0.0443, 0.5021, 0.6252], ["Sc", 0.4086, 0.9171, 0.6871], ["O", 0.1729, 0.5021, 0.8885], ["O", 0.4322, 0.6595, 0.4965], ["O", 0.6485, 0.6853, 0.6941], ["Sc", 0.2192, 0.5591, 0.8311], ["O", 0.3131, 0.1808, 0.5028], ["Sc", 0.1824, 0.5615, 0.6635], ["Sc", 0.8628, 0.236, 0.8969], ["Sc", 0.5004, 0.9701, 0.9142], ["Tb", 0.0512, 0.8124, 0.8336], ["Tb", 0.9297, 0.8101, 0.7226], ["Tb", 0.5869, 0.8163, 0.7419], ["Tb", 0.9342, 0.0937, 0.6675], ["Sc", 0.371, 0.6123, 0.5981], ["O", 0.7354, 0.3435, 0.8993], ["O", 0.2124, 0.3025, 0.9376], ["O", 0.2676, 0.2886, 0.6077], ["N", 0.7665, 0.9206, 0.7186], ["O", 0.3348, 0.9299, 0.6314], ["O", 0.4274, 0.1575, 0.6893], ["Sc", 0.8757, 0.5709, 0.6333], ["O", 0.4086, 0.9563, 0.8655], ["Tb", 0.5088, 0.5511, 0.8206]]}, "structure_after_r2scan": {"lattice_angstrom": [[11.81, 0.0, 0.0], [0.0, 11.81, 0.0], [0.0, 0.0, 32.773]], "sites_fractional": [["In", 0.9632, 0.9891, 0.4627], ["In", 0.2806, 0.26, 0.4474], ["In", 0.0095, 0.5085, 0.4553], ["In", 0.2543, 0.7696, 0.435], ["In", 0.4986, 0.0011, 0.4409], ["In", 0.7133, 0.2314, 0.457], ["In", 0.5389, 0.5562, 0.4578], ["In", 0.7656, 0.7311, 0.4603], ["P", 0.1204, 0.3669, 0.41], ["P", 0.3775, 0.1297, 0.3985], ["P", 0.1042, 0.8925, 0.4061], ["P", 0.383, 0.6229, 0.4029], ["P", 0.6148, 0.3829, 0.4118], ["P", 0.8611, 0.1223, 0.4113], ["P", 0.6323, 0.8585, 0.4089], ["P", 0.8806, 0.6208, 0.4062], ["In", 0.9919, 0.2433, 0.3634], ["In", 0.2438, 0.9993, 0.3595], ["In", 0.9977, 0.7497, 0.3607], ["In", 0.2467, 0.4952, 0.3616], ["In", 0.5082, 0.2608, 0.3595], ["In", 0.7481, 0.9946, 0.3627], ["In", 0.5042, 0.7519, 0.3591], ["In", 0.7486, 0.4964, 0.363], ["P", 0.125, 0.125, 0.3153], ["P", 0.375, 0.375, 0.3153], ["P", 0.125, 0.625, 0.3153], ["P", 0.375, 0.875, 0.3153], ["P", 0.625, 0.125, 0.3153], ["P", 0.875, 0.375, 0.3153], ["P", 0.625, 0.625, 0.3153], ["P", 0.875, 0.875, 0.3153], ["In", 0.0, 0.0, 0.2703], ["In", 0.25, 0.25, 0.2703], ["In", 0.0, 0.5, 0.2703], ["In", 0.25, 0.75, 0.2703], ["In", 0.5, 0.0, 0.2703], ["In", 0.75, 0.25, 0.2703], ["In", 0.5, 0.5, 0.2703], ["In", 0.75, 0.75, 0.2703], ["P", 0.125, 0.375, 0.2252], ["P", 0.375, 0.125, 0.2252], ["P", 0.125, 0.875, 0.2252], ["P", 0.375, 0.625, 0.2252], ["P", 0.625, 0.375, 0.2252], ["P", 0.875, 0.125, 0.2252], ["P", 0.625, 0.875, 0.2252], ["P", 0.875, 0.625, 0.2252], ["In", 0.0, 0.25, 0.1802], ["In", 0.25, 0.0, 0.1802], ["In", 0.0, 0.75, 0.1802], ["In", 0.25, 0.5, 0.1802], ["In", 0.5, 0.25, 0.1802], ["In", 0.75, 0.0, 0.1802], ["In", 0.5, 0.75, 0.1802], ["In", 0.75, 0.5, 0.1802], ["P", 0.125, 0.125, 0.1351], ["P", 0.375, 0.375, 0.1351], ["P", 0.125, 0.625, 0.1351], ["P", 0.375, 0.875, 0.1351], ["P", 0.625, 0.125, 0.1351], ["P", 0.875, 0.375, 0.1351], ["P", 0.625, 0.625, 0.1351], ["P", 0.875, 0.875, 0.1351], ["In", 0.0034, 0.0006, 0.0881], ["In", 0.2456, 0.2552, 0.0902], ["In", 0.0001, 0.4928, 0.0885], ["In", 0.2522, 0.7506, 0.0915], ["In", 0.5047, 0.9981, 0.09], ["In", 0.7546, 0.2483, 0.0863], ["In", 0.5035, 0.4928, 0.0895], ["In", 0.7505, 0.7516, 0.089], ["P", 0.1275, 0.3708, 0.0397], ["P", 0.3603, 0.1116, 0.0476], ["P", 0.1348, 0.8725, 0.0444], ["P", 0.3886, 0.637, 0.0478], ["P", 0.6082, 0.3526, 0.04], ["P", 0.9001, 0.1381, 0.0397], ["P", 0.6447, 0.8978, 0.0417], ["P", 0.8616, 0.6089, 0.0449], ["In", 0.0644, 0.2125, 0.9846], ["In", 0.2518, 0.9998, 0.9918], ["In", 0.9943, 0.7443, 0.0083], ["In", 0.2342, 0.5364, 0.0081], ["In", 0.4525, 0.2156, 0.9916], ["In", 0.8085, 0.9913, 0.9942], ["In", 0.5233, 0.7604, 0.0032], ["In", 0.6907, 0.5212, 0.0039], ["O", 0.9467, 0.1671, 0.5977], ["O", 0.8602, 0.9367, 0.6151], ["O", 0.4572, 0.474, 0.8849], ["N", 0.6253, 0.6448, 0.9662], ["Tb", 0.7417, 0.1701, 0.5941], ["Tb", 0.2724, 0.3182, 0.5466], ["O", 0.5488, 0.9201, 0.6628], ["O", 0.9351, 0.3618, 0.7603], ["N", 0.0978, 0.9365, 0.6026], ["N", 0.8654, 0.8558, 0.4932], ["Tb", 0.7945, 0.3087, 0.7142], ["O", 0.6383, 0.6499, 0.7844], ["O", 0.6301, 0.7834, 0.5993], ["N", 0.6812, 0.5958, 0.4948], ["N", 0.1248, 0.0621, 0.9535], ["N", 0.1755, 0.1517, 0.7712], ["N", 0.1409, 0.6021, 0.7254], ["Tb", 0.5968, 0.0791, 0.6987], ["Tb", 0.955, 0.2319, 0.5252], ["Sc", 0.9712, 0.0123, 0.5708], ["N", 0.0599, 0.0617, 0.5118], ["Sc", 0.4058, 0.811, 0.5162], ["O", 0.5856, 0.0906, 0.88], ["O", 0.0836, 0.7841, 0.902], ["O", 0.6164, 0.3864, 0.8281], ["O", 0.4454, 0.3898, 0.7173], ["Tb", 0.2931, 0.4714, 0.7461], ["Sc", 0.7354, 0.5801, 0.735], ["Sc", 0.0729, 0.5321, 0.5696], ["Sc", 0.1713, 0.9844, 0.6585], ["O", 0.2071, 0.8285, 0.5231], ["N", 0.158, 0.4089, 0.7924], ["Tb", 0.7721, 0.4538, 0.8557], ["O", 0.8255, 0.0918, 0.5386], ["O", 0.329, 0.6186, 0.7944], ["Sc", 0.3342, 0.0884, 0.7435], ["Sc", 0.024, 0.5252, 0.7675], ["Sc", 0.5733, 0.388, 0.5802], ["O", 0.4013, 0.7506, 0.717], ["Tb", 0.5408, 0.2846, 0.8837], ["Sc", 0.3279, 0.3948, 0.917], ["O", 0.6574, 0.4333, 0.7405], ["O", 0.021, 0.9134, 0.6848], ["O", 0.3902, 0.3942, 0.7989], ["O", 0.8555, 0.1281, 0.8474], ["O", 0.0801, 0.3443, 0.5544], ["N", 0.8892, 0.8443, 0.9701], ["O", 0.8731, 0.8727, 0.8739], ["O", 0.4382, 0.8206, 0.9516], ["N", 0.8779, 0.7104, 0.661], ["O", 0.3202, 0.4024, 0.4817], ["Sc", 0.3582, 0.7897, 0.8418], ["Tb", 0.701, 0.9657, 0.5187], ["O", 0.2504, 0.5181, 0.5549], ["O", 0.9291, 0.351, 0.8612], ["Sc", 0.7497, 0.0011, 0.8757], ["O", 0.5715, 0.8287, 0.5236], ["O", 0.463, 0.2858, 0.553], ["Tb", 0.0275, 0.744, 0.5113], ["Tb", 0.0823, 0.271, 0.7249], ["O", 0.7627, 0.4756, 0.6758], ["Tb", 0.7625, 0.7451, 0.9288], ["O", 0.8844, 0.6263, 0.7573], ["O", 0.3652, 0.5101, 0.6509], ["O", 0.9446, 0.2738, 0.6769], ["O", 0.4787, 0.9767, 0.7421], ["Tb", 0.9923, 0.9355, 0.9238], ["Sc", 0.2779, 0.2642, 0.8157], ["O", 0.3875, 0.0751, 0.9496], ["Tb", 0.7976, 0.0301, 0.7721], ["O", 0.1125, 0.1357, 0.6729], ["N", 0.3458, 0.2581, 0.875], ["Tb", 0.4589, 0.6351, 0.9217], ["O", 0.0397, 0.716, 0.5754], ["O", 0.2142, 0.6703, 0.624], ["N", 0.2397, 0.9446, 0.7198], ["O", 0.5194, 0.5484, 0.5803], ["O", 0.1197, 0.2065, 0.8635], ["Tb", 0.4907, 0.9088, 0.5975], ["O", 0.3097, 0.5474, 0.9509], ["Tb", 0.7151, 0.8136, 0.6566], ["Sc", 0.2797, 0.5563, 0.4954], ["Sc", 0.216, 0.8123, 0.5882], ["O", 0.986, 0.895, 0.7782], ["O", 0.7599, 0.6307, 0.8752], ["Sc", 0.09, 0.0081, 0.7485], ["O", 0.3512, 0.9059, 0.4651], ["O", 0.6486, 0.8707, 0.904], ["O", 0.1515, 0.6429, 0.4684], ["Sc", 0.7996, 0.4825, 0.5252], ["Tb", 0.5573, 0.4929, 0.6782], ["O", 0.948, 0.1164, 0.7417], ["N", 0.6803, 0.1713, 0.7509], ["Tb", 0.5448, 0.3047, 0.7693], ["O", 0.8241, 0.0644, 0.9313], ["Tb", 0.3658, 0.3058, 0.6599], ["N", 0.5963, 0.1024, 0.4833], ["O", 0.2919, 0.6705, 0.8797], ["O", 0.963, 0.2867, 0.9401], ["O", 0.7674, 0.572, 0.5781], ["Tb", 0.2424, 0.753, 0.7516], ["O", 0.6889, 0.9484, 0.8196], ["O", 0.4913, 0.8328, 0.8046], ["O", 0.4161, 0.1645, 0.7919], ["O", 0.3806, 0.9846, 0.5441], ["O", 0.4682, 0.327, 0.9471], ["Tb", 0.9917, 0.2314, 0.8133], ["Sc", 0.2483, 0.1516, 0.9069], ["Sc", 0.9792, 0.815, 0.6271], ["O", 0.062, 0.6205, 0.8187], ["O", 0.5106, 0.6913, 0.8625], ["Tb", 0.5092, 0.016, 0.8177], ["Sc", 0.171, 0.6433, 0.9203], ["Sc", 0.4769, 0.1291, 0.531], ["O", 0.7293, 0.3362, 0.564], ["O", 0.836, 0.3335, 0.4879], ["Sc", 0.628, 0.6663, 0.5576], ["N", 0.9636, 0.5524, 0.5151], ["O", 0.2004, 0.3784, 0.6889], ["Sc", 0.2324, 0.0015, 0.51], ["Sc", 0.0732, 0.3425, 0.8978], ["O", 0.5489, 0.3432, 0.6367], ["O", 0.21, 0.8289, 0.813], ["O", 0.3852, 0.7569, 0.5751], ["O", 0.7436, 0.1496, 0.6612], ["O", 0.5977, 0.0584, 0.5711], ["Tb", 0.0713, 0.2944, 0.6253], ["Tb", 0.6628, 0.7648, 0.8375], ["O", 0.1098, 0.6366, 0.9791], ["N", 0.0287, 0.4891, 0.6267], ["Sc", 0.3899, 0.8975, 0.6896], ["O", 0.1594, 0.487, 0.8908], ["O", 0.417, 0.6479, 0.4957], ["O", 0.6322, 0.6693, 0.6964], ["Sc", 0.2041, 0.5417, 0.833], ["O", 0.3025, 0.1655, 0.5029], ["Sc", 0.1652, 0.5478, 0.6651], ["Sc", 0.8454, 0.2248, 0.9029], ["Sc", 0.489, 0.9592, 0.9165], ["Tb", 0.0352, 0.7956, 0.8351], ["Tb", 0.9182, 0.7901, 0.7246], ["Tb", 0.5688, 0.7995, 0.7438], ["Tb", 0.92, 0.0808, 0.6693], ["Sc", 0.357, 0.5963, 0.599], ["O", 0.7213, 0.3354, 0.9026], ["O", 0.2007, 0.2907, 0.9405], ["O", 0.2534, 0.2694, 0.6088], ["N", 0.7515, 0.8988, 0.7228], ["O", 0.3185, 0.9113, 0.6334], ["O", 0.4134, 0.1484, 0.6933], ["Sc", 0.8597, 0.5537, 0.6347], ["O", 0.3952, 0.943, 0.8684], ["Tb", 0.4939, 0.5385, 0.8222]]}, "definitions": "The barrier for holes is the channel's valence edge less the insulator's, and that for electrons is the insulator's conduction edge less the channel's. By our own rule, the glass's valence edge passes over one filled level for every 20 anions, which in oxides usually puts it 0.2 to 0.7 eV under the highest, and with nitrogen can put it further. Its conduction edge passes over up to as many empty levels that are spread over fewer than ten atoms.", "run_times": ["r²SCAN and HSE06 on the channel's crystal in our DFT code (8 atoms): 28 s on 16 vCPUs (AMD EPYC).", "melt, quench and vibrations of the glass with PET-MAD, 6 runs (104 atoms): 1,867 to 4,102 s each on 4 vCPUs (AMD EPYC).", "r²SCAN relaxation of the glass in our DFT code, 6 runs (104 atoms): 170 to 653 s each on 16 vCPUs (AMD EPYC, Intel Xeon).", "levels of the glass in our DFT code, once with HSE06 and twice with dielectric-dependent PBE0, 6 runs (104 atoms): 413 to 1,219 s each on 16 vCPUs (Intel Xeon).", "melt and quench of the insulator on the channel with PET-MAD, 10 runs (241 atoms): 643 to 1,554 s each on 16 vCPUs (AMD EPYC, Intel Xeon).", "r²SCAN relaxation of the stack in our DFT code, 10 runs (241 atoms): 414 to 930 s each on 16 vCPUs (Intel Xeon)."]}